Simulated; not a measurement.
{"step": "SiCl* → Cl* + Si*", "face": "tetragonal MoSi₂(110)", "about": "Part of a network of reactions for the thermal atomic layer deposition of MoSi2 on itself. The slab was cut from the crystal at rev-vdW-DF2's lattice (a = 3.215, c = 7.867 Å), and is 6.8 Å thick, with its lowest 50% of atoms held and Mo and Si outermost. In rev-vdW-DF2 its surface energy is 8% above that of the lowest face that was tried, (112), at chemical potentials midway between those of the film's equilibria with its two neighbouring solids. In rev-vdW-DF2's tests of this slab with Cl, CO and an adatom, a finer k-mesh than the energies' moved an energy of adsorption by up to 0.005 eV (0.2%), a wider cell (where the site was the same) by 0.007 eV (0.3%), and more held layers by 0.04 eV (2.1%), where the percentages are of those energies' mean size. The film is taken to be this form of the crystal, though it may grow in another, or be amorphous.", "method": "Plane-wave PAW DFT in our DFT code. rev-vdW-DF2 made the structures and vibrations, from starts that learned potentials proposed, and r²SCAN+rVV10, optB88-vdW and RPBE are single points on those structures. optB88-vdW is close kin to rev-vdW-DF2, so their agreement shows little, and RPBE has no dispersion, so it binds large fragments too weakly. A star marks what is adsorbed. Each fragment is alone in its cell on a clean face, where a film that grows is crowded and rough. Energies are electronic, with no zero-point energy unless they say so. The slab is Mo28Si56, with its lowest 42 atoms held, in a cell of 1.25 nm² by 22.5 Å, with a dipole correction. Its k-mesh is 2×2 shifted for structures and 3×3 for energies, which are extrapolated from a Gaussian smearing of 0.2 eV. Each energy had a search for lower electronic states. rev-vdW-DF2's also tested for a magnet, and the other methods have spin only where it found one. Wavenumbers are with the slab held still, so by the reduced mass the stretch of a bond to one of its atoms is too low, by up to about half where that atom is much the lighter. Reactants and products are each at their lowest found, and apart, from runs that aren't among those timed here. Atoms count as bonded within 1.22 times the sum of their covalent radii plus 0.1 Å, and hollows of different stacking aren't told apart.", "search": "The learned potential PET-MAD began 18 scans and 40 guesses with the bonds half made, and refined the lowest, which it also tried at 24 other places. Another learned potential climbed from 32 copies of the lowest tops. DFT tried 2 of the lowest paths, and a lower one may exist. Moves between sites and conformers are taken to be faster than the step. One calculator jumped between all these structures, which is the likely cause of any warning on its trajectory's energy.", "known_errors": ["Against 15 barriers of small molecules on Ru, Rh, Ir and NiAl, derived from measurements (three are those of functionals that match molecular beams, one of them RPBE), the mean absolute error was 0.41 eV (46% of the mean size) in rev-vdW-DF2, 0.50 (55%) in r²SCAN+rVV10, 0.35 (39%) in optB88-vdW and 0.16 (18%) in RPBE. On average rev-vdW-DF2 put the 7 from the gas 0.56 eV (77%) too low, the 5 splittings on the surface 0.29 eV (31%) too low and the 3 recombinations 0.28 eV (22%) too high. In rev-vdW-DF2, 29 differences between them of over 0.2 eV (0.87 on average) were 58% off, and 86% had the right sign. So rev-vdW-DF2 missed our pass mark (0.2 eV and 25%, with differences under 50% off and 85% right in sign). RPBE met it. Trends between faces are barely tested. No measured case had a halogen, a precursor or a large ligand, or was on Mo or a silicide.", "A random 162 steps were searched again on PET-MAD alone, about three times as hard and from another seed. In rev-vdW-DF2 its top was over 0.1 eV lower (about 14% of a typical barrier) in 24, and that much higher in 11. Only 10 of the lower ones were converged saddles that lead to the products, and those were at most 0.5 eV lower.", "As a test of the program alone, VASP made r²SCAN+rVV10 single points on the same structures for 1099 steps of smaller fragments without spin. Its barriers differed from our DFT code's by a mean 0.004 eV (0.6% of their mean size), and by at most 0.03."], "outcome": "The top is a saddle that was converged on DFT's forces, with a negative curvature along its mode. DFT relaxations from its two sides gave the structures before and after it. Those could stop at 0.05 eV/Å, so either may be a shelf and no true minimum.", "top_above_the_reactants_eV": {"r²SCAN+rVV10": 0.18, "optB88-vdW": 0.02, "RPBE": 0.29}, "reaction_energy_eV": {"rev-vdW-DF2": -0.42, "r²SCAN+rVV10": -0.35, "optB88-vdW": -0.45, "RPBE": -0.19, "range": "0.26 eV, 74% of their mean size (0.10 eV without RPBE)", "signs": "agree"}, "rates": {"about": "By transition-state theory, at kT/h over the highest in free energy of the top and the two sides, with no tunnelling, diffusion or count of equivalent paths. Where two fragments meet, a constant is per site, and is to be multiplied by both coverages. The adsorbate's atoms vibrate harmonically on a rigid slab, with imaginary modes and those under 50 cm⁻¹ raised to that, which understates the entropy of what is loosely bound.", "°C": [200, 300, 400], "forward": {"rev-vdW-DF2_zero_point_change_to_the_top_eV": -0.02, "rev-vdW-DF2_prefactor_over_the_top_at_300_°C_per_s": "1.5e+12", "log10_rate_constant_per_s": {"rev-vdW-DF2": [11.9, 12.0, 12.0], "r²SCAN+rVV10": [10.4, 10.7, 11.0], "optB88-vdW": [12.1, 12.1, 12.2], "RPBE": [9.3, 9.8, 10.2], "range": [2.8, 2.3, 2.0], "range_without_RPBE": [1.7, 1.4, 1.2]}}, "backward": {"rev-vdW-DF2_zero_point_change_to_the_top_eV": -0.01, "rev-vdW-DF2_prefactor_over_the_top_at_300_°C_per_s": "3.1e+12", "log10_rate_constant_per_s": {"rev-vdW-DF2": [7.7, 8.5, 9.1], "r²SCAN+rVV10": [6.9, 7.9, 8.6], "optB88-vdW": [7.5, 8.4, 9.0], "RPBE": [7.5, 8.4, 9.0], "range": [0.8, 0.6, 0.5], "range_without_RPBE": [0.8, 0.6, 0.5]}}}, "in_rev-vdW-DF2": {"apart": {"SiCl*": "Si to 2 Mo and 2 Si", "Cl*": "Cl to 1 Mo", "Si*": "Si to 2 Mo and 2 Si"}, "along_the_path": {"before": {"eV_against_the_top_on_the_structures_mesh": 0.0, "parting_Si1–Cl2_Å": 2.49, "bonded": "Si to 2 Mo and 2 Si; Cl to 1 Mo"}, "top": {"eV_against_the_top_on_the_structures_mesh": 0.0, "parting_Si1–Cl2_Å": 2.66, "bonded": "Si to 2 Mo and 2 Si; Cl to 1 Mo"}, "after": {"eV_against_the_top_on_the_structures_mesh": -0.03, "parting_Si1–Cl2_Å": 3.38, "bonded": "Si to 2 Mo and 2 Si; Cl to 1 Mo"}}, "at_the_top": {"bonds_to_the_slab_Å": {"Si1–Si(s)": [2.29, 2.3], "Si1–Mo(s)": [2.87, 2.99], "Cl2–Mo(s)": [2.5]}, "own_bonds_Å": {"Si1–Cl2": 2.66}, "bader_charge_e": -0.31, "bader_charges_e": {"Si1": 0.28, "Cl2": -0.59}, "work_function_eV": {"clean": 4.45, "with_it": 4.88}, "d_band_centre_of_the_bonded_atoms_when_clean_eV": -0.11, "largest_move_of_a_slab_atom_Å": 0.22, "wavenumbers_cm-1": "21i 62 110 232 287 318", "structure_Å": "Si1 0.00 0.00 1.81; Cl2 2.45 0.78 2.50; Si(s) -0.56 1.41 0.08; Si(s) 0.41 -1.45 0.07; Mo(s) -2.20 -0.76 -0.07; Mo(s) 2.11 0.79 0.02"}}, "run_times": ["a search for a fragment's poses with the learned potential PET-MAD (86 atoms): 76 s on 16 vCPUs (AMD EPYC).", "a search for a step's saddles with the learned potential PET-MAD (86 atoms): 543 s on 16 vCPUs (AMD EPYC).", "rev-vdW-DF2 search for a saddle and its ends in our DFT code, with the learned potential PET-MAD choosing the steps (86 atoms): 544 s on 16 vCPUs (AMD EPYC).", "rev-vdW-DF2 relaxation of a slab in our DFT code (84 atoms): 23 s on 16 vCPUs (AMD EPYC).", "rev-vdW-DF2 single point on a slab in our DFT code, with a search for lower electronic states, 3 runs (84 to 86 atoms): 35 to 324 s each on 16 vCPUs (AMD EPYC, Intel Xeon).", "r²SCAN+rVV10 single point on a slab in our DFT code, with a search for lower electronic states, 2 runs (84 to 86 atoms): 82 to 251 s each on 16 vCPUs (AMD EPYC, Intel Xeon).", "optB88-vdW single point on a slab in our DFT code, with a search for lower electronic states, 2 runs (84 to 86 atoms): 63 to 166 s each on 16 vCPUs (Intel Xeon).", "RPBE single point on a slab in our DFT code, with a search for lower electronic states, 2 runs (84 to 86 atoms): 40 to 101 s each on 16 vCPUs (Intel Xeon).", "searches for saddles and their ends with a learned potential, and not DFT (86 atoms): 17 s on one shared H100.", "rev-vdW-DF2 force constants of an adsorbate by finite differences in our DFT code (86 atoms): 157 s on 16 vCPUs (AMD EPYC)."]}